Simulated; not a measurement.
{"formula": "Cu3NbS4", "space_group": "P-43m", "property": "point defect", "of": {"defect": "Mg on Cu's site"}, "method": {"name": "r²SCAN supercell at one k-point, searched from several starting structures in PBEsol, corrected for its size, and set against HSE06's band edges", "program": "VASP 6.6.1, with our DFT code for the band edges and the permittivity, our DFT code for the search for higher spins, and pydefect 0.10.1 for the correction", "known_error": "Twenty donors' levels were 0.15 eV from measured ones on average, but the seven deeper than 0.1 eV were 0.4 off and the worst 1.4; formation energies were 0.5 eV off for Schottky and Frenkel pairs, nearly all in halides, and a like calculation of neutral oxygen vacancies was 0.8 eV off."}, "notes": ["Charges from +1 to −1 were calculated, in a supercell of 48 atoms whose images lie 9.5 Å apart. There, at one mean-value k-point, away from Γ, VASP relaxed seven defect structures with PBEsol, and then, with r²SCAN, the best at each charge that the defect held. A relaxation stops, often at its first step in the second functional, once it is predicted to gain under 4 meV more in the first or 8 meV in the second, and that gain is counted. One that runs out of steps may have up to 50 meV left. The size correction (after Kumagai and Oba) uses a static permittivity of 6.4.", "The remaining notes are on the crystal's structure and ground state.", "r²SCAN puts Cu's and Ag's filled d levels too high, so such a compound's gap is typically 0.6 to 1.1 eV too narrow, and can close."], "caution": "Some of these results are doubtful; see the notes after them.", "structure": {"cell": {"a": 5.485}, "sites": [["Cu", "3c", 0, 0.5, 0.5], ["Nb", "1b", 0.5, 0.5, 0.5], ["S", "4e", 0.2568, 0.2568, 0.2568]], "relaxed_in": "r²SCAN", "starting_structure": "a measured one from the Crystallography Open Database"}, "values": {"host_band_gap_eV": 2.63, "stable_charges": null, "transition_levels": [{"charges": "+1/0", "above_valence_band_eV": null, "below_conduction_band_eV": null}, {"charges": "0/-1", "above_valence_band_eV": null, "below_conduction_band_eV": null}], "formation_energy_with_fermi_level_at_valence_band_top_eV": {"+1": 0.33, "0": null, "-1": 4.71}, "formation_energy_with_fermi_level_in_mid_gap_eV": null, "growth_for_these_energies": {"favours_the_defect": "most", "chemical_potentials_from_elements_at_0_K_eV": {"Mg": -2.5, "Cu": 0.0}, "in_equilibrium_with": ["elemental Cu", "solid Cu₂Nb₃S₆ from our own calculations", "solid MgS from the Materials Project"]}, "unpaired_electrons": {"+1": 0, "0": 1, "-1": 2}}, "ground_state": {"method": "r²SCAN", "program": "our DFT code", "energy_above_hull_meV_per_atom": 0, "magnetic_order": "none"}, "notes_on_the_results": {"notes": ["Aligned by the mean electrostatic potential, HSE06's valence-band top lies 0.63 eV below r²SCAN's, and its conduction-band bottom 0.17 eV above r²SCAN's, whose gap is 1.83 eV with the supercell's settings. Unless it is said below, a deep level stays put while those edges move, so its depth changes by that edge's shift.", "The charges' crossing (+1/−1) lies 2.19 eV above the valence-band top.", "At a charge of +1, it has 4 S at 2.47 Å and 2 Nb at 2.91 Å, where Cu had 4 S at 2.35 Å and 2 Nb at 2.74 Å. At a charge of −1, with two unpaired electrons and 73% of the atoms' spin on two Nb, it has 4 S at 2.47 Å and 2 Nb at 2.87 Å, where Cu had 4 S at 2.35 Å and 2 Nb at 2.74 Å. At a charge of 0 the defect has the localised electron. 53% of its orbital is on one Nb. The Nb's 4 bonds to S, of 2.31 to 2.34 Å, lengthen by between 0.01 and 0.05 Å.", "Where a closed shell's last filled and first empty orbitals lay close in energy and were at least partly localised, our DFT code relaxed it in r²SCAN both without spin and as a triplet. For the charge of −1, where they lay 0.13 eV apart, the triplet was then relaxed in VASP too, and there it lies 0.46 eV lower than the closed shell once the spread carriers have moved with the band edges (0.12 eV lower before), and so takes its place. No state with opposed spins and no net moment was sought.", "The following capture's numbers are only for information, and aren't settled, since the energy of one of its two charges isn't. At a charge of 0 the defect can capture a hole from the valence-band top, which frees 1.81 eV. The atoms then move, by 1.1 amu^½ Å in mass-weighted distance, and give 0.10 eV to phonons, so the emission peaks at 1.71 eV. Of that relaxation, 0.02 eV is the correction for the cell's size, mostly for the ions' polarisation beyond it. The motion and its forces are only those within the cell. They relax too little within the cell for the phonons' energy to be told from noise, but by a classical estimate the band is 0.17 eV wide at half its height at 300 K. As it came, that energy is 40 meV, for a Huang–Rhys factor of 2.4, which is only for information. The two states' parabolas cross 7.4 eV up, which is the classical barrier to capture without light. Any error in HSE06's gap passes into these energies.", "At a charge of −1 the extra electrons spread widely from each of the search's usual starting structures that settled in PBEsol, whose conduction band lies too low. So three distorted starting structures were relaxed again at a k-point where that band lies 0.30 eV higher. None gave a settled structure with those electrons localised in the gap. The triplet at that charge comes from a separate test. A DX centre isn't ruled out.", "At a charge of 0 the electron is loosely trapped. In our tests such ones came out up to 1.1 eV deeper than in HSE06, so that charge's energy and levels aren't settled. That charge may be the lowest in mid-gap, so the energy there isn't settled.", "These numbers aren't settled, and are only for information. The charges that came out stable are +1, 0 and −1. With the Fermi level at the valence-band top, the formation energy came out at 2.13 eV at a charge of 0. A localised carrier's energy is from an orbital of the distorted cell without it, and moves with its band edge from r²SCAN to HSE06. Counted from the valence-band top, the runs put the level (+1/0) at 1.81 eV and the level (0/−1) at 2.57 eV. In mid-gap the formation energy came out at 1.64 eV.", "Each charge's spin was chosen in PBEsol, unless a triplet was run as above, and at a k-point that splits degenerate levels, so a higher one may be the true one. Only the nearest neighbours are listed, so longer bonds may be left out. HSE06 often makes so wide a gap too narrow, by a few tenths of an eV or, in the widest, by over 2 eV, so levels may lie further from one edge or both than is given, and one just inside the true gap may be missed. The edges' error also passes into the formation energies of charged states, and of those with a shallow or localised carrier."]}, "run_times": {"this_property": ["Our DFT code, r²SCAN single point (8 atoms, 54 k-points): 7 s on 4 vCPUs (AMD EPYC).", "Our DFT code, HSE06 single point with band energies (8 atoms, 54 k-points, bands at 5 k-points): 41 s on 16 vCPUs (AMD EPYC).", "Our DFT code, r²SCAN single point with band energies (8 atoms, 108 k-points, bands at 4 k-points): 8 s on 4 vCPUs (AMD EPYC).", "Our DFT code, r²SCAN DFPT Γ-point phonons, permittivity and Born charges with their ground state (8 atoms, 5×5×5 k-mesh, further k-points of its own for the field's response): 19 s on 16 vCPUs (AMD EPYC).", "pydefect, finite-size charge corrections, 15 runs: 2 to 4 s each on 4 vCPUs (AMD EPYC), summing to 39 s.", "Our DFT code, r²SCAN relaxation of a supercell's atoms, to compare its spins, 2 runs (48 atoms, 1 k-point): 41 s (2 steps) and 2.5 min (spin-polarised, 3 steps) on 4 vCPUs (Intel Xeon).", "Its runs, timed or not, include those on the perfect crystal, and any on an element, but not those behind its hull of competing phases."]}}